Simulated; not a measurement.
{"formula": "MnSb2F12", "space_group": "P-1", "property": "altermagnetism and spin splitting", "method": {"name": "r²SCAN+U+rVV10 (U = 1.7 eV on Mn)", "program": "dft", "known_error": "Its classing of a given order agreed with a second analysis for all 137 antiferromagnets in our tests, so it is as sure as the calculated order and structure."}, "notes": ["These values belong to the calculated collinear order, which may well not be the real one, and another order would have others.", "The values leave out spin–orbit coupling.", "The remaining notes are on the crystal's structure and ground state.", "A crystal with this formula and space group has been made, but this one began from another, predicted structure, and needn't have the same arrangement of atoms.", "In our tests on five chlorides and bromides, the gap in r²SCAN with a U was up to 1.5 eV too narrow. We have tested no fluoride, whose gap may be several eV too narrow.", "r²SCAN+U+rVV10 can choose the wrong magnetic order, or give one to a crystal that really has none."], "values": {"is_altermagnet": false, "largest_spin_moment_within_a_sphere_μB": 4.28}, "structure": {"cell": {"a": 5.007, "b": 5.01, "c": 9.334, "alpha": 79.96, "beta": 84.71, "gamma": 60.21}, "sites": [["Mn", "1a", 0, 0, 0], ["Sb", "2i", 0.3294, 0.2485, 0.2698], ["F", "2i", -0.0053, 0.7796, 0.6302], ["F", "2i", 0.0395, 0.5945, 0.1323], ["F", "2i", 0.3205, -0.0011, 0.1328], ["F", "2i", 0.3348, 0.535, 0.369], ["F", "2i", 0.3643, 0.7205, 0.8674], ["F", "2i", 0.3528, 0.1071, 0.6304]], "relaxed_in": "r²SCAN+U+rVV10 (U = 1.7 eV on Mn)", "starting_structure": "a calculated one from the Alexandria database"}, "ground_state": {"method": "r²SCAN+U+rVV10", "program": "dft", "energy_above_hull_meV_per_atom": 0, "magnetic_order": "antiferromagnetic"}, "notes_on_the_results": {"notes": ["In the calculated order, spins are opposed in 2/3 of the Mn–Mn pairs at 5.01 Å. The real crystal's pattern can be another.", "It isn't an altermagnet, since a translation takes one spin's atoms to the other's, which makes the two spins' bands the same at every k-point. None of the orders that were searched is one."]}}